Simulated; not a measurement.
{"fragment": "CH3O", "formula": "CH3O", "covered_by": "CH2CHCH2*, 3 in the cell, or 2.7 a nm²", "face": "Mo(110)", "about": "Part of a network of reactions for the thermal atomic layer deposition of Mo on itself. The slab was cut from the crystal at rev-vdW-DF2's lattice (a = 3.149 Å), and is 6.7 Å thick, with its lowest 50% of atoms held. In rev-vdW-DF2's tests of this slab with Cl, CO and an adatom, a finer k-mesh than the energies' moved an energy of adsorption by up to 0.03 eV (1.5%), a wider cell (where the site was the same) by 0.02 eV (0.8%), and more held layers by 0.02 eV (0.9%), where the percentages are of those energies' mean size. ", "method": "Plane-wave PAW DFT in our DFT code. rev-vdW-DF2 made the structures and vibrations, from starts that learned potentials proposed, and r²SCAN+rVV10, optB88-vdW and RPBE are single points on those structures. optB88-vdW is close kin to rev-vdW-DF2, so their agreement shows little. RPBE has no dispersion, so it binds large fragments too weakly, to the slab and to each other. A star marks what is adsorbed. Energies are electronic, with no zero-point energy unless they say so. PET-MAD ran with D3 dispersion. The slab is Mo64, with its lowest 32 atoms held, in a cell of 1.12 nm² by 22.5 Å, with a dipole correction. Its k-mesh is 2×2 shifted for structures and 3×3 for energies, which are extrapolated from a Gaussian smearing of 0.2 eV. Each energy had a search for lower electronic states. rev-vdW-DF2's also tested for a magnet, and the other methods have spin only where it found one. In a bond or a structure the slab's atoms are marked (s) and the layer's (l), and z is from the slab's highest atom under the layer alone. Atoms count as bonded within 1.22 times the sum of their covalent radii plus 0.1 Å, and hollows of different stacking aren't told apart. Wavenumbers are with the slab held still, so by the reduced mass the stretch of a bond to one of its atoms is too low, by up to about half where that atom is much the lighter. The layer is held still too, so the stretch of a heavy atom's bond to one of its light atoms can be several times too low. The layer's copies are spectators, and whatever the equation names is added to them. Every structure has that same count, which stay whole on the slab but are arranged anew, and its energy is taken against the layer alone, as its own search arranged it, which needn't be the lowest way. What is added can squeeze the spectators into the rest of a small cell, which can cost more than on a wide face at this coverage. Only a metal atom that is added, bare or in a complex, may bond to spectators, and not if one of its ligands is their like. Any other bond to one counts as another species, and so as another step. Whether such a layer would form, or last at a process's temperature, isn't tested here.", "the_layer_alone_in_rev-vdW-DF2": {"copies_by_their_bonds": {"C to 1 Mo; C to 2 Mo; C to 3 Mo; H to 1 Mo (×2)": 2, "C to 1 Mo; C to 3 Mo (×2); H to 1 Mo (×2)": 1}}, "known_errors": ["Against 9 binding energies of H, O and small molecules on Ru, Rh and Ir, derived from measurements, the mean absolute error was 0.33 eV (29% of the mean size) in rev-vdW-DF2, 0.49 (43%) in r²SCAN+rVV10, 0.33 (29%) in optB88-vdW and 0.29 (25%) in RPBE. In rev-vdW-DF2, all of them were too strong. RPBE's error is mostly that of NH₃ and two alkanes, which it binds too weakly or not at all. In rev-vdW-DF2, 7 differences between them of over 0.2 eV (0.61 on average) were 25% off, and 100% had the right sign. So rev-vdW-DF2 missed our pass mark (0.2 eV and 25%, with differences under 50% off and 85% right in sign). Trends between faces are barely tested. No measured case had a halogen, a precursor or a large ligand, or was on Mo or a compound.", "That check is of clean faces. Among spectators only two values were checked, water's binding among O on Ru and CO's barrier to burning among O on Rh (with 0.44 of a layer, against the measured 0.5), and the mean absolute error was 0.18 eV (20% of the mean size) in rev-vdW-DF2, 0.33 (37%) in r²SCAN+rVV10, 0.18 (21%) in optB88-vdW and 0.27 (30%) in RPBE. These are too few for a pass.", "A lower arrangement may exist. A fragment that is no step's reactant has seldom had such a start.", "Of 161 random states and tops on covered faces, a search twice as long from another seed found one lower by over 0.1 eV for 29 (18%), by 1.12 eV at most, and only a higher one for 25. It found one for 1 of the 2 that had none.", "In 14 random cases with no spin in the narrower cells, VASP's r²SCAN+rVV10 gave the saddles' heights over their two ends within 0.008 eV of this program's on average (1.0% of their mean size), and 0.04 eV at worst."], "search": "The learned potential PET-MAD relaxed 72 starts, and then 32 changes to the lowest. Some were set aside, as it bonded to a spectator (2 starts); it broke up (1 start); a spectator broke up (1 start). Another learned potential relaxed the lowest again. DFT relaxed 4 of the proposed structures.", "reaction": "CH4(g) + H2O(g) → CH3O* + 1.5 H2(g)", "its_energy_eV": {"covered": {"rev-vdW-DF2": -0.35, "r²SCAN+rVV10": -0.37, "optB88-vdW": -0.48, "RPBE": 0.58, "range": "1.06 eV, 238% of their mean size (0.13 eV without RPBE)", "signs": "differ, but only by RPBE's"}, "clean": {"rev-vdW-DF2": -0.54, "r²SCAN+rVV10": -0.57, "optB88-vdW": -0.63, "RPBE": 0.31}}, "rise_from_the_clean_face_eV": {"rev-vdW-DF2": 0.19, "r²SCAN+rVV10": 0.19, "optB88-vdW": 0.16, "RPBE": 0.27, "range": "0.11 eV, 54% of their mean size (0.03 eV without RPBE)", "signs": "agree"}, "in_rev-vdW-DF2": {"bonded": "O to 3 Mo", "bonded_on_the_clean_face": "O to 3 Mo", "bonds_to_the_slab_Å": {"O5–Mo(s)": [2.13, 2.23, 2.24]}, "own_bonds_Å": {"C1–H2": 1.1, "C1–H3": 1.1, "C1–H4": 1.1, "C1–O5": 1.43}, "bader_charge_e": -0.64, "bader_charges_e": {"C1": 0.47, "H2": 0.01, "H3": 0.02, "H4": 0.01, "O5": -1.16}, "work_function_eV": {"the_layer_alone": 3.64, "with_it": 3.34}, "wavenumbers_cm-1": "113 139 177 279 303 344 989 1124 1128 1399 1425 1433 2902 2973 2990", "to_the_nearest_spectators_Å": ["H3–H(l) 2.37", "H4–H(l) 2.54", "H4–H(l) 2.71"], "structure_Å": "C1 0.00 0.00 2.78; H2 -0.85 0.55 3.21; H3 -0.02 -1.04 3.13; H4 0.95 0.47 3.08; O5 -0.11 0.03 1.35; Mo(s) 1.16 -0.86 -0.11; Mo(s) 0.11 1.75 -0.07; Mo(s) -1.62 -0.79 -0.07; H(l) -2.08 -1.92 2.35; H(l) 0.55 2.87 2.37; H(l) 3.27 1.45 2.07"}, "run_times": ["a search for a fragment's layers with the learned potential PET-MAD (128 atoms): 2,305 s on 16 vCPUs (AMD EPYC).", "anneals by molecular dynamics, and relaxations with a learned potential, and not DFT (88 atoms): 115 s on one shared H100.", "relaxations with a learned potential, and not DFT, 2 runs (88 to 93 atoms): 1 to 2 s each on one shared H100.", "rev-vdW-DF2 relaxation of a slab in our DFT code, 8 runs (88 to 93 atoms): 65 to 155 s each on 16 vCPUs (AMD EPYC, Intel Xeon).", "rev-vdW-DF2 single point on a slab in our DFT code, with a search for lower electronic states, 4 runs (88 to 93 atoms): 32 to 275 s each on 16 vCPUs (AMD EPYC).", "a search for a fragment's poses with the learned potential PET-MAD (69 atoms): 102 s on 16 vCPUs (AMD EPYC).", "a search for a fragment's poses among spectators with the learned potential PET-MAD (93 atoms): 330 s on 16 vCPUs (Intel Xeon).", "r²SCAN+rVV10 single point on a slab in our DFT code, with a search for lower electronic states, 2 runs (88 to 93 atoms): 117 to 149 s each on 16 vCPUs (AMD EPYC).", "optB88-vdW single point on a slab in our DFT code, with a search for lower electronic states, 2 runs (88 to 93 atoms): 44 to 58 s each on 16 vCPUs (AMD EPYC).", "RPBE single point on a slab in our DFT code, with a search for lower electronic states, 2 runs (88 to 93 atoms): 41 to 58 s each on 16 vCPUs (AMD EPYC, Intel Xeon).", "rev-vdW-DF2 force constants of an adsorbate by finite differences in our DFT code (93 atoms): 638 s on 16 vCPUs (AMD EPYC)."]}